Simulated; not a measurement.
{"formula": "RbLiOsBr6", "space_group": "P312", "property": "electric field gradients and quadrupole couplings", "method": {"name": "r²SCAN+rVV10", "program": "dft", "known_error": "These runs use the DFT code's usual PAW data, as the ground state did."}, "notes": ["The gradients are for atoms at rest. Vzz is the tensor's principal value of largest size. A coupling is the size of eQVzz/h, for the isotope's tabulated quadrupole moment Q (Stone, IAEA, INDC(NDS)-0833, 2021).", "Spin–orbit coupling is left out, which can move the gradients at and beside Os. In our tests it moved some heavy elements' by next to nothing, and Bi's in Bi₂Se₃ by over half.", "We haven't compared a gradient at Os with measurement, so the known error doesn't cover it.", "The gradients are those of the magnetic state, whose order, uneven filling of the orbitals or slight distortion can give a site a gradient or an asymmetry that the structure's symmetry forbids. Where it makes a site's atoms differ, the largest is given. An NQR line leaves out the hyperfine field of that order, which would split it.", "The gradient at Os depends on how its open d shell is filled, which spin–orbit coupling, left out here, can change. In our tests on four salts of Fe with nearly degenerate d orbitals, the splittings were mostly 1.6 to 3 times too large.", "The remaining notes are on the crystal's structure and ground state.", "Without a U, the gap in r²SCAN+rVV10 of a compound with moments on an open d shell can be several times too narrow.", "With spin–orbit coupling a gap in r²SCAN+rVV10 is usually too narrow, so it needn't be nearer the real one than the gap without.", "The magnetic orders were compared without spin–orbit coupling, which is strong on Os, and can change which is lowest.", "r²SCAN+rVV10 can choose the wrong magnetic order, or give one to a crystal that really has none."], "caution": "The crystal's structure or ground state is in some doubt; see the notes after the results.", "structure": {"cell": {"a": 6.682, "c": 7.565}, "sites": [["Rb", "1a", 0, 0, 0], ["Li", "1d", "1/3", "2/3", 0.5], ["Os", "1f", "2/3", "1/3", 0.5], ["Br", "6l", 0.3751, 0.0198, 0.6918]], "relaxed_in": "r²SCAN+rVV10", "starting_structure": "a calculated one from the Alexandria database"}, "values": {"sites": {"Rb": {"Vzz_1e21_V_per_m2": -2.92, "asymmetry": 0.0, "isotope": "87Rb", "quadrupole_coupling_size_MHz": 9.43, "highest_NQR_line_MHz": 4.71}, "Li": {"Vzz_1e21_V_per_m2": 0.015, "asymmetry": 0.0, "isotope": "7Li", "quadrupole_coupling_size_MHz": 0.015, "highest_NQR_line_MHz": 0.007}, "Os": {"Vzz_1e21_V_per_m2": -37.7, "asymmetry": 0.0, "Vzz_axis": "along c", "isotope": "189Os", "quadrupole_coupling_size_MHz": 784, "highest_NQR_line_MHz": 392}, "Br": {"Vzz_1e21_V_per_m2": 37.9, "asymmetry": 0.2, "isotope": "79Br", "quadrupole_coupling_size_MHz": 283, "highest_NQR_line_MHz": 142}}}, "ground_state": {"method": "r²SCAN+rVV10", "program": "dft", "energy_above_hull_meV_per_atom": 73, "magnetic_order": "antiferromagnetic", "kind_of_order_is_decided_in_this_method": false}, "notes_on_the_results": {"notes": ["The remaining notes are on the crystal's structure and ground state.", "The magnetic order is undecided, since the lowest states are too close to rank with confidence.", "The gap depends on the order: in r²SCAN+rVV10 and on the same k-points, another state, with a net moment of 2.0 μB per formula unit, has a gap that is 0.06 eV narrower.", "By the formula's charges, its Os has four 5d electrons, and in an octahedron spin–orbit coupling usually leaves such an ion with no moment (J = 0). So the real crystal may well have no moments on Os, and no order of them. In our tests K₂OsBr₆ and Ba₂YIrO₆ kept their moments even with the coupling, though both are really non-magnetic (Warzanowski et al., doi:10.1103/PhysRevB.108.125120, 2023; and Hammerath et al., arXiv:1707.06027, 2017)."]}, "run_times": {"this_property": ["r²SCAN+rVV10 single point with electric field gradients (18 atoms, 75 k-points, spin-polarised): 2.8 min on 4 vCPUs (Intel Xeon)."]}}